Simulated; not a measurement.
{"formula": "HfZr3Al8", "space_group": "P3m1", "property": "optical response and colour of a metal", "method": {"name": "r²SCAN", "program": "dft", "known_error": "In our tests on 21 metals, its reflectance near 633 nm missed the measured one by 4 percentage points in the median, but by 19 to 28 in copper, TiN and AuAl₂, and in an earlier test by 38 in VN."}, "notes": ["The spectrum is that of independent particles, without local fields or spin–orbit coupling. The free electrons' damping isn't calculated, but taken as 0.1 eV. The transitions between bands are smeared by 0.1 eV, and their lifetimes, which would smooth peaks and dips, are left out.", "A reflectance is a flat surface's at normal incidence, and the colour is that of its mirror reflection in daylight. They and ε are means over polarisations. The film is free-standing and has that mean ε, and the sunlight is AM1.5G. The sphere is far smaller than the wavelength, and a value for a range is a mean over photon energy.", "The lowest plasmon is taken as the first energy at which ε₁ rises through zero with an ε₂ under 2, or under 5 if that zero is sharp. The strongest peak of energy loss can lie far higher. Over 8 eV ε₁ often grazes zero, so the plasmon can be many eV wide, and another zero could have counted. Its energy hasn't been tested against measurement."], "values": {"unscreened_plasma_energy_of_free_electrons_eV": 2.19, "least_unscreened_plasma_energy_over_polarisations_eV": 2.08, "polarisation_of_plasmon_and_onset": "along c", "lowest_plasmon_eV": 16.59, "interband_onset_eV": null, "reflectance_percent": {"450 nm": 54, "550 nm": 55, "633 nm": 55, "650 nm": 55}, "permittivity_at_633_nm": {"ε1": 4.6, "ε2": 25}, "interband_ε2": {"0.5 eV": 59, "0.75 eV": 43, "1 eV": 40, "1.25 eV": 42, "1.5 eV": 29, "2 eV": 24, "3 eV": 20, "5 eV": 11}, "colour_CIELAB": {"L*": 79, "a*": -1, "b*": 0, "C*": 1}, "sunlight_absorbed_by_an_opaque_piece_percent": 42, "daylight_through_a_10_nm_film_percent": 18, "width_of_hyperbolic_range_eV": 0.0, "absorption_of_a_small_sphere_in_water_um2_per_um3": {"400 to 700 nm": 11, "700 to 1350 nm": 3.9}, "mean_interband_ε2_from_800_to_2500_nm": 41}, "structure": {"cell": {"a": 5.27, "c": 8.71}, "sites": [["Hf", "1a", 0, 0, 0], ["Zr", "1a", 0, 0, 0.3705], ["Zr", "1b", "1/3", "2/3", 0.4999], ["Zr", "1b", "1/3", "2/3", 0.872], ["Al", "1c", "2/3", "1/3", 0.4354], ["Al", "1c", "2/3", "1/3", 0.936], ["Al", "3d", 0.4958, 0.5042, 0.1848], ["Al", "3d", 0.8374, 0.1626, 0.6863]], "relaxed_in": "r²SCAN", "starting_structure": "a calculated one from the Alexandria database"}, "ground_state": {"method": "r²SCAN", "program": "dft", "energy_above_hull_meV_per_atom": 1, "magnetic_order": "none"}, "notes_on_the_results": {"notes": ["The free electrons' plasma energy is 2.19 eV (2.1 across c and 2.4 along c). The plasmon is given for light polarised along c, where the crystal conducts best. That polarisation's ε₁ first rises through zero at 0.60 eV, but with an ε₂ of 51 that is too damped to count as a plasmon. The lowest zero that is sharp, or has little loss, is the plasmon at 16.59 eV.", "For light polarised along c, the ε₂ of the transitions between bands is already over 1 at 0.3 eV, the lowest energy that is looked at, so no onset is given. A clear window, in which it stays under 1 just above the plasmon, is looked for only where the plasmon lies under 5 eV.", "The absorption of a small sphere of it in water has no strong, clear peak between 0.5 and 5 eV, but rises to 49 μm² per μm³ by 5 eV. The sphere's plasmon needs ε₁ near −3.5 and a small ε₂.", "From 1.33 eV to 1.71 eV, ε₁ is negative for one polarisation and positive for another, and that is the widest of several such stretches. But to count as hyperbolic it has to be larger in size than ε₂ in both, and no such range is 0.05 eV wide. Within that stretch it comes nearest at 1.44 eV, where ε is 5.5 + 30i across c and −4.3 + 36i along c."]}, "run_times": {"this_property": ["r²SCAN single point with independent-particle optics (12 atoms, 320 k-points, 126 bands, k·p interpolation between the k-points): 80 s on 4 vCPUs (AMD EPYC)."]}}